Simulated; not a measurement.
{"formula": "NaAgCaCl4", "space_group": "Imma", "property": "relaxed structure and formation energy", "method": {"name": "r²SCAN+rVV10", "program": "dft"}, "notes": ["A learned potential took the relaxation's first steps, and DFT finished it. No distortion of lower symmetry was looked for, except any that an order of spins or orbitals brings, so the crystal may be unstable against one.", "The hull is built from a list of measured and predicted phases of these elements, in the same method. Most of those were relaxed by a learned potential and then loosely by DFT, which in a few left the potential's cell as it was.", "In our tests the cohesive energies of 22 transition metals missed by 0.4 eV per atom on average, and a compound carries its elements' errors in proportion.", "A label such as Cl1 counts that element's sites, in the structure's order.", "The formation energy is relative to bcc Na, fcc Ag, fcc Ca and Cl₂ molecules.", "Our list of phases has no other structure of this formula, so none was compared.", "r²SCAN+rVV10 puts Cu's and Ag's filled d levels too high, so such a compound's gap is typically 1 to 2 eV too narrow, and can close."], "values": {"formation_energy_eV_per_atom": -1.977, "energy_above_hull_meV_per_atom": 32, "cohesive_energy_eV_per_atom": 3.66, "band_gap_eV": 3.86, "gap_is_direct": true, "least_direct_gap_eV": 3.86, "density_g_per_cm3": 2.9, "volume_Å3_per_atom": 25.61, "magnetic_order": "none", "dimensions_of_bonding": 3, "is_polar": false, "nearest_neighbours_Å": {"Ag–Cl": 2.54, "Ca–Cl": 2.7, "Na–Cl": 2.73}, "neighbours": {"Na": "6 Cl (4 at 2.73 and 2 at 2.80 Å) [NaCl₆ octahedron, angles 86 to 94°]", "Ag": "4 Cl (2 at 2.54 and 2 at 2.64 Å) [AgCl₄ tetrahedron, angles 102 to 120°]", "Ca": "6 Cl (2 at 2.70 and 4 at 2.75 Å) [CaCl₆ octahedron, angles 84 to 96°]", "Cl1": "1 Ag at 2.54 Å, 1 Ca at 2.70 Å and 2 Na at 2.73 Å", "Cl2": "1 Ag at 2.64 Å, 2 Ca at 2.75 Å and 1 Na at 2.80 Å"}, "shortest_distances_of_other_pairs_Å": {"Na–Na": 3.89, "Na–Ca": 3.98}, "lowest_mixture_of_other_formulas": [{"formula": "CaCl2", "space_group": "Pbca", "share_of_atoms": 0.429, "formation_energy_eV_per_atom": -2.808, "structure_is_by_analogy": true}, {"formula": "AgCl", "space_group": "Fm-3m", "share_of_atoms": 0.286, "formation_energy_eV_per_atom": -0.673, "structure_is_from": "the Materials Project"}, {"formula": "NaCl", "space_group": "Fm-3m", "share_of_atoms": 0.286, "formation_energy_eV_per_atom": -2.147, "structure_is_from": "the Materials Project"}], "energy_above_that_mixture_meV_per_atom": 32}, "structure": {"cell": {"a": 7.786, "b": 8.2, "c": 11.23}, "sites": [["Na", "4c", 0.25, 0.25, 0.25], ["Ag", "4e", 0, 0.25, 0.6462], ["Ca", "4a", 0, 0, 0], ["Cl", "8h", 0, 0.0173, 0.2399], ["Cl", "8i", 0.2355, 0.25, 0.0013]], "relaxed_in": "r²SCAN+rVV10", "before_relaxation": {"source": "a calculated one from the Alexandria database", "space_group": "Imma", "cell": {"a": 8.005, "b": 8.234, "c": 11.541}, "sites": [["Na", "4c", 0.25, 0.25, 0.25], ["Ag", "4e", 0, 0.25, 0.6425], ["Ca", "4a", 0, 0, 0], ["Cl", "8h", 0, 0.0142, 0.2363], ["Cl", "8i", 0.233, 0.25, 0.0018]]}}, "notes_on_the_results": {"notes": ["Through its 6 Cl, Na shares edges with 2 Na and 4 Ca, and corners with 6 Ag. Through its 4 Cl, Ag shares corners with 6 Na and 6 Ca. Through its 6 Cl, Ca shares edges with 4 Na and 2 Ca, and corners with 6 Ag.", "The CaCl₂ in the mixture lies 10 meV per atom below a measured form, which is in space group Pnnm (COD 1011280).", "No moments survive from a start with parallel spins.", "The band gap is direct, at Γ."], "on_the_method": {"known_error": "On compounds with a large volume per atom in our tests, it missed measured formation enthalpies by 0.06 eV per atom and volumes by 1.7% on average. Its competing phases and elements may have used any of our builds. Put on one zero, their energies agreed within 0.13 meV per atom in nine of ten, but about one magnetic run in fifty ended in another state."}}, "run_times": {"relaxation_and_ground_state": ["The learned potential PET-MAD, first guess at the structure, which DFT may not use (14 atoms): 10 s on 4 vCPUs (Intel Xeon).", "r²SCAN+rVV10 single point, 2 runs (14 atoms): 11 s (3×3×3 k-mesh, spin-polarised) and 22 s (5×5×5 k-mesh) on 4 vCPUs.", "r²SCAN+rVV10 relaxation (14 atoms, 3×3×3 k-mesh, 5 steps): 7 s on 16 vCPUs (Intel Xeon).", "r²SCAN+rVV10 single point with band energies (14 atoms, 3×3×3 k-mesh, bands at 53 k-points): 9 s on 16 vCPUs (AMD EPYC).", "r²SCAN+rVV10 single point with band energies (14 atoms, 3×3×3 k-mesh, bands at 10 k-points): 7 s on 4 vCPUs (AMD EPYC).", "Together these used 7.6 vCPU-minutes."]}}